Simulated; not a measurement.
{"formula": "Zr3In", "space_group": "I4/mmm", "property": "orbital make-up of the electronic states", "method": {"name": "r²SCAN, with Löwdin's projections of the states", "program": "our DFT code", "known_error": "In our tests on 61 crystals, our DFT code and VASP agreed within 0.05 eV on a centre and 1 point on a share nine times in ten, but another choice of orbitals often changes a share by 10 to 60% of itself, and typically moves a centre by 0.1 eV, or by 0.3 for an early metal's d and 0.7 for a metal's p."}, "notes": ["Our DFT code projects the states on free atoms' orbitals, made orthogonal by Löwdin's method, and our own script averages over energy, so counts and shares are approximate.", "A shell's centre is the mean energy of the middle 80% of its filled states, over all its element's atoms, and its marks are the means around their 10% and 90% points. Its count includes its share of the bonds, so a formally empty shell has one too.", "Energies are from the Fermi level, and states are counted down to −17 eV. A shell may have gaps between its marks, so its centre is a mean and needn't be a level. Weight in a distant band can pull a mark far out, and the centre too.", "Densities of states are of both spins, and are converged to about 5%, except beside narrow peaks and in dips. Those at the Fermi level are averaged over about 0.1 eV, so beside a steep edge they take in its tail.", "The rest of the states lies in shells that aren't named, such as most elements' outer s, or in no orbital, as between the atoms. Most metals' empty p shells aren't projected on, so their neighbours' counts and shares take in part of that weight.", "These states are calculated without spin–orbit coupling, which would split In 5p."], "structure": {"cell": {"a": 4.371, "c": 9.434}, "sites": [["Zr", "2a", 0, 0, 0], ["Zr", "4d", 0, 0.5, 0.25], ["In", "2b", 0, 0, 0.5]], "relaxed_in": "r²SCAN", "starting_structure": "a calculated one from the Alexandria database"}, "values": {"filled_shells": {"Zr 4d": {"electrons_per_atom": 3.1, "centre_eV": -1.41, "lower_mark_eV": -3.5, "upper_mark_eV": -0.3}, "In 5s": {"electrons_per_atom": 1.1, "centre_eV": -6.26, "lower_mark_eV": -7.1, "upper_mark_eV": -4.4}, "In 5p": {"electrons_per_atom": 2.5, "centre_eV": -2.35, "lower_mark_eV": -3.8, "upper_mark_eV": -0.9}}, "states_at_the_fermi_level_per_eV_per_atom": 0.85, "mean_states_per_eV_per_atom_in_ranges_from_the_fermi_level": {"−1.5 to 0 eV": 1.08, "−0.3 to 0 eV": 0.8, "0 to 0.3 eV": 0.87, "0 to 1.5 eV": 0.92}, "shares_at_the_fermi_level_percent": {"Zr 4d": 76, "In 5p": 12, "In 5s": 1, "the rest": 11}, "states_at_the_fermi_level_per_eV_per_atom_of_its_element": {"Zr 4d": 0.86, "In 5s": 0.049, "In 5p": 0.42}}, "ground_state": {"method": "r²SCAN", "program": "our DFT code", "energy_above_hull_meV_per_atom": 23, "magnetic_order": "none"}, "notes_on_the_results": {"notes": ["Within 1.5 eV of the Fermi level the density of states, per eV and atom and averaged over about 0.1 eV, is highest (1.69) at −1.45 eV. It stays above half of that from −1.93 to −1.23 eV, which reaches beyond those 1.5 eV. Within 1.5 eV of the Fermi level it is lowest (0.38) at +1.25 eV.", "The remaining notes are on the crystal's structure and ground state.", "The crystal lies 23 meV per atom above another structure of this formula, a measured one (COD 1539279) in space group Pm-3m."]}, "run_times": {"this_property": ["Our DFT code, r²SCAN single point with density of states (4 atoms, 9×9×9 k-mesh, 17×17×17 k-mesh for the density of states): 41 s on 4 vCPUs (Intel Xeon)."]}}